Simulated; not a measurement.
{"formula": "C7H13N13O5", "space_group": "P-1", "property": "electric field gradients and quadrupole couplings", "method": {"name": "r²SCAN+rVV10", "program": "dft", "known_error": "In our tests on 74 crystals, 83 quadrupole couplings of various elements lay typically 10% from the measured ones, and within 25% four times in five, though small ones can be far off."}, "notes": ["The gradients are for atoms at rest. Vzz is the tensor's principal value of largest size. A coupling is the size of eQVzz/h, for the isotope's tabulated quadrupole moment Q (Stone, IAEA, INDC(NDS)-0833, 2021). A site's number counts its element's sites in the structure's order.", "Our tests had no ²H, and no ¹⁴N in a molecule. Where water or a CH₃, NH₃ or NH₄ group turns, a measured coupling is an average, and can be far smaller."], "caution": "Some of these results are doubtful; see the notes after them.", "values": {"sites": {"C1": {"Vzz_1e21_V_per_m2": 1.78, "asymmetry": 0.27}, "C2": {"Vzz_1e21_V_per_m2": -1.76, "asymmetry": 0.41}, "C3": {"Vzz_1e21_V_per_m2": -1.52, "asymmetry": 0.96}, "C4": {"Vzz_1e21_V_per_m2": -3.05, "asymmetry": 0.22}, "C5": {"Vzz_1e21_V_per_m2": 0.57, "asymmetry": 0.55}, "C6": {"Vzz_1e21_V_per_m2": 1.82, "asymmetry": 0.05}, "C7": {"Vzz_1e21_V_per_m2": -2.81, "asymmetry": 0.2}, "H1": {"Vzz_1e21_V_per_m2": 3.62, "asymmetry": 0.11, "isotope": "2H", "quadrupole_coupling_size_MHz": 0.25, "highest_NQR_line_MHz": 0.194}, "H2": {"Vzz_1e21_V_per_m2": 3.55, "asymmetry": 0.13, "isotope": "2H", "quadrupole_coupling_size_MHz": 0.245, "highest_NQR_line_MHz": 0.191}, "H3": {"Vzz_1e21_V_per_m2": 1.89, "asymmetry": 0.33, "isotope": "2H", "quadrupole_coupling_size_MHz": 0.131, "highest_NQR_line_MHz": 0.109}, "H4": {"Vzz_1e21_V_per_m2": 3.38, "asymmetry": 0.17, "isotope": "2H", "quadrupole_coupling_size_MHz": 0.234, "highest_NQR_line_MHz": 0.186}, "H5": {"Vzz_1e21_V_per_m2": 3.44, "asymmetry": 0.1, "isotope": "2H", "quadrupole_coupling_size_MHz": 0.238, "highest_NQR_line_MHz": 0.184}, "H6": {"Vzz_1e21_V_per_m2": 2.65, "asymmetry": 0.07, "isotope": "2H", "quadrupole_coupling_size_MHz": 0.183, "highest_NQR_line_MHz": 0.14}, "H7": {"Vzz_1e21_V_per_m2": 3.85, "asymmetry": 0.12, "isotope": "2H", "quadrupole_coupling_size_MHz": 0.266, "highest_NQR_line_MHz": 0.207}, "H8": {"Vzz_1e21_V_per_m2": 3.24, "asymmetry": 0.11, "isotope": "2H", "quadrupole_coupling_size_MHz": 0.224, "highest_NQR_line_MHz": 0.174}, "H9": {"Vzz_1e21_V_per_m2": 3.19, "asymmetry": 0.12, "isotope": "2H", "quadrupole_coupling_size_MHz": 0.221, "highest_NQR_line_MHz": 0.172}, "H10": {"Vzz_1e21_V_per_m2": 3.12, "asymmetry": 0.2, "isotope": "2H", "quadrupole_coupling_size_MHz": 0.216, "highest_NQR_line_MHz": 0.173}, "H11": {"Vzz_1e21_V_per_m2": 2.48, "asymmetry": 0.1, "isotope": "2H", "quadrupole_coupling_size_MHz": 0.171, "highest_NQR_line_MHz": 0.133}, "H12": {"Vzz_1e21_V_per_m2": 2.7, "asymmetry": 0.11, "isotope": "2H", "quadrupole_coupling_size_MHz": 0.187, "highest_NQR_line_MHz": 0.145}, "H13": {"Vzz_1e21_V_per_m2": 3.42, "asymmetry": 0.13, "isotope": "2H", "quadrupole_coupling_size_MHz": 0.236, "highest_NQR_line_MHz": 0.185}, "O1": {"Vzz_1e21_V_per_m2": -13.4, "asymmetry": 0.81, "isotope": "17O", "quadrupole_coupling_size_MHz": 8.28, "highest_NQR_line_MHz": 2.26}, "O2": {"Vzz_1e21_V_per_m2": -12.3, "asymmetry": 0.86, "isotope": "17O", "quadrupole_coupling_size_MHz": 7.6, "highest_NQR_line_MHz": 2.05}, "O3": {"Vzz_1e21_V_per_m2": -11.1, "asymmetry": 0.91, "isotope": "17O", "quadrupole_coupling_size_MHz": 6.86, "highest_NQR_line_MHz": 1.84}, "O4": {"Vzz_1e21_V_per_m2": -13.6, "asymmetry": 0.83, "isotope": "17O", "quadrupole_coupling_size_MHz": 8.39, "highest_NQR_line_MHz": 2.28}, "O5": {"Vzz_1e21_V_per_m2": 20.1, "asymmetry": 0.52, "isotope": "17O", "quadrupole_coupling_size_MHz": 12.4, "highest_NQR_line_MHz": 3.56}, "N1": {"Vzz_1e21_V_per_m2": -11.9, "asymmetry": 0.25, "Vzz_axis": "at 66° to its shortest bond (to N)", "isotope": "14N", "quadrupole_coupling_size_MHz": 5.89, "highest_NQR_line_MHz": 4.79}, "N2": {"Vzz_1e21_V_per_m2": -8.34, "asymmetry": 0.66, "Vzz_axis": "at 87° to its shortest bond (to C)", "isotope": "14N", "quadrupole_coupling_size_MHz": 4.12, "highest_NQR_line_MHz": 3.77}, "N3": {"Vzz_1e21_V_per_m2": -12.1, "asymmetry": 0.87, "Vzz_axis": "at 75° to the line to its nearest atom, an H", "isotope": "14N", "quadrupole_coupling_size_MHz": 5.97, "highest_NQR_line_MHz": 5.78}, "N4": {"Vzz_1e21_V_per_m2": -8.0, "asymmetry": 0.67, "Vzz_axis": "at 41° to its shortest bond (to C)", "isotope": "14N", "quadrupole_coupling_size_MHz": 3.95, "highest_NQR_line_MHz": 3.62}, "N5": {"Vzz_1e21_V_per_m2": -9.71, "asymmetry": 0.14, "Vzz_axis": "at 64° to its shortest bond (to N)", "isotope": "14N", "quadrupole_coupling_size_MHz": 4.8, "highest_NQR_line_MHz": 3.76}, "N6": {"Vzz_1e21_V_per_m2": 8.83, "asymmetry": 0.89, "Vzz_axis": "at 50° to its shortest bond (to C)", "isotope": "14N", "quadrupole_coupling_size_MHz": 4.36, "highest_NQR_line_MHz": 4.24}, "N7": {"Vzz_1e21_V_per_m2": -8.35, "asymmetry": 0.64, "Vzz_axis": "at 39° to its shortest bond (to C)", "isotope": "14N", "quadrupole_coupling_size_MHz": 4.13, "highest_NQR_line_MHz": 3.75}, "N8": {"Vzz_1e21_V_per_m2": -8.0, "asymmetry": 0.57, "Vzz_axis": "at 42° to its shortest bond (to C)", "isotope": "14N", "quadrupole_coupling_size_MHz": 3.95, "highest_NQR_line_MHz": 3.53}, "N9": {"Vzz_1e21_V_per_m2": 4.16, "asymmetry": 0.83, "Vzz_axis": "towards a neighbouring N", "isotope": "14N", "quadrupole_coupling_size_MHz": 2.06, "highest_NQR_line_MHz": 1.97}, "N10": {"Vzz_1e21_V_per_m2": -10.8, "asymmetry": 0.68, "Vzz_axis": "at 31° to its shortest bond (to C)", "isotope": "14N", "quadrupole_coupling_size_MHz": 5.36, "highest_NQR_line_MHz": 4.93}, "N11": {"Vzz_1e21_V_per_m2": -8.17, "asymmetry": 0.47, "Vzz_axis": "at 83° to the line to its nearest atom, an H", "isotope": "14N", "quadrupole_coupling_size_MHz": 4.04, "highest_NQR_line_MHz": 3.5}, "N12": {"Vzz_1e21_V_per_m2": -9.4, "asymmetry": 0.27, "Vzz_axis": "at 44° to its shortest bond (to C)", "isotope": "14N", "quadrupole_coupling_size_MHz": 4.65, "highest_NQR_line_MHz": 3.8}, "N13": {"Vzz_1e21_V_per_m2": 11.4, "asymmetry": 0.38, "Vzz_axis": "at 62° to its shortest bond (to C)", "isotope": "14N", "quadrupole_coupling_size_MHz": 5.63, "highest_NQR_line_MHz": 4.76}}}, "structure": {"cell": {"a": 7.409, "b": 8.226, "c": 12.477, "alpha": 91.96, "beta": 98.43, "gamma": 108.64}, "sites": [["C", "2i", 0.0236, 0.1994, 0.175], ["C", "2i", 0.049, 0.761, 0.5747], ["C", "2i", 0.114, 0.359, 0.0069], ["C", "2i", 0.1822, 0.1282, 0.4256], ["C", "2i", 0.2079, 0.7012, 0.6111], ["C", "2i", 0.3208, 0.6351, 0.5476], ["C", "2i", 0.3458, 0.5728, 0.0985], ["H", "2i", 0.0244, 0.2998, 0.6705], ["H", "2i", 0.064, 0.381, 0.7918], ["H", "2i", 0.1679, 1.0056, 0.7575], ["H", "2i", 0.2022, 0.6346, 0.3875], ["H", "2i", 0.2293, 0.8734, 0.2422], ["H", "2i", 0.275, 0.0667, 0.394], ["H", "2i", 0.2971, 0.0637, 0.0043], ["H", "2i", 0.3218, 0.1743, 0.6578], ["H", "2i", 0.3525, 0.0309, 0.1861], ["H", "2i", 0.3926, 0.5547, 0.4101], ["H", "2i", 0.4504, 0.6562, 0.1642], ["H", "2i", 0.4665, 0.1026, 0.7338], ["H", "2i", 0.4756, 0.2243, 0.0546], ["O", "2i", 0.0367, 0.6879, 0.2669], ["O", "2i", 0.3511, 0.9697, 0.2527], ["O", "2i", 0.3584, 0.1505, 0.7333], ["O", "2i", 0.3571, 0.1398, 0.0701], ["O", "2i", 0.4109, 0.6264, 0.7197], ["N", "2i", 0.0343, 0.7888, 0.0108], ["N", "2i", 0.0347, 0.1571, 0.3598], ["N", "2i", 0.0321, 0.9064, 0.7468], ["N", "2i", 0.0438, 0.2568, 0.5256], ["N", "2i", 0.0801, 0.8697, 0.9274], ["N", "2i", 0.1628, 0.3481, 0.2001], ["N", "2i", 0.1898, 0.1876, 0.5251], ["N", "2i", 0.1915, 0.464, 0.9349], ["N", "2i", 0.2077, 0.4255, 0.1104], ["N", "2i", 0.2672, 0.6939, 0.7146], ["N", "2i", 0.3147, 0.6229, 0.4398], ["N", "2i", 0.3353, 0.5953, 0.9927], ["N", "2i", 0.4452, 0.5895, 0.6167]], "relaxed_in": "r²SCAN+rVV10", "starting_structure": "a measured one from the Crystallography Open Database"}, "ground_state": {"method": "r²SCAN+rVV10", "program": "dft", "energy_above_hull_meV_per_atom": 333, "magnetic_order": "none"}, "notes_on_the_results": {"notes": ["By Löwdin's projections, N1's p orbital along the axis of Vzz holds 1.59 electrons, and the two across it 1.03 each on average; N13's p orbital along the axis of Vzz holds 0.87 electrons, and the two across it 1.40 each on average; N3's p orbital along the axis of Vzz holds 1.67 electrons, and the two across it 1.15 each on average. These counts move charge from anions to cations, so they compare only between sites with like neighbours, and to about 0.03 electron. In our tests such counts followed large changes of a gradient, but not always those of about 10%.", "Where the asymmetry is near 1, Vzz's sign and axis say little.", "The remaining notes are on the crystal's structure and ground state.", "Its volume ends 5% smaller than in the measured structure from which it began. The calculation leaves out thermal and zero-point expansion.", "In our tests on crystals of molecules, so narrow a gap in r²SCAN+rVV10 was typically 25 to 40% narrower than HSE06's, which may itself be too narrow."]}, "run_times": {"this_property": ["r²SCAN+rVV10 single point with electric field gradients (76 atoms, 75 k-points): 62 s on 16 vCPUs (Intel Xeon).", "r²SCAN+rVV10 single point (76 atoms, 75 k-points): 2.0 min on 16 vCPUs (Intel Xeon).", "Together these used 48 vCPU-minutes."]}}